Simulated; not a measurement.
{"formula": "Sc14HfTi", "space_group": "Amm2", "property": "electric field gradients and quadrupole couplings", "method": {"name": "r²SCAN", "program": "dft", "known_error": "In our tests on 74 crystals, none a known magnet or with a U, 83 quadrupole couplings lay typically 10% from the measured ones, but small ones can be far off, and in four salts with nearly degenerate d orbitals Fe's Mössbauer splittings were mostly 1.6 to 3 times too large."}, "notes": ["The gradients are for atoms at rest. Vzz is the tensor's principal value of largest size. A coupling is the size of eQVzz/h, for the isotope's tabulated quadrupole moment Q (Stone, IAEA, INDC(NDS)-0833, 2021). A site's number counts its element's sites in the structure's order.", "Spin–orbit coupling is left out, which can move the gradients at and beside Hf. In our tests it moved some heavy elements' by next to nothing, and Bi's in Bi₂Se₃ by over half.", "The gradients are those of the magnetic state, whose order, uneven filling of the orbitals or slight distortion can give a site a gradient or an asymmetry that the structure's symmetry forbids. Where it makes a site's atoms differ, the largest is given. An NQR line leaves out the hyperfine field of that order, which would split it.", "The remaining notes are on the crystal's structure and ground state.", "r²SCAN can give a metal moments that are too large, or that the real one lacks, and can choose the wrong order."], "caution": "Some of these results are doubtful; see the notes after them.", "values": {"sites": {"Sc1": {"Vzz_1e21_V_per_m2": -0.28, "asymmetry": 0.59, "Vzz_axis": "along a", "isotope": "45Sc", "quadrupole_coupling_size_MHz": 1.51, "highest_NQR_line_MHz": 0.311}, "Sc2": {"Vzz_1e21_V_per_m2": -0.3, "asymmetry": 0.18, "Vzz_axis": "along a", "isotope": "45Sc", "quadrupole_coupling_size_MHz": 1.62, "highest_NQR_line_MHz": 0.346}, "Sc3": {"Vzz_1e21_V_per_m2": -0.72, "asymmetry": 0.16, "Vzz_axis": "at 30° to its shortest bond (to Hf)", "isotope": "45Sc", "quadrupole_coupling_size_MHz": 3.84, "highest_NQR_line_MHz": 0.821}, "Sc4": {"Vzz_1e21_V_per_m2": -0.7, "asymmetry": 0.11, "Vzz_axis": "at 24° to its shortest bond (to Ti)", "isotope": "45Sc", "quadrupole_coupling_size_MHz": 3.7, "highest_NQR_line_MHz": 0.792}, "Sc5": {"Vzz_1e21_V_per_m2": -0.31, "asymmetry": 0.72, "Vzz_axis": "along a", "isotope": "45Sc", "quadrupole_coupling_size_MHz": 1.66, "highest_NQR_line_MHz": 0.336}, "Sc6": {"Vzz_1e21_V_per_m2": 2.89, "asymmetry": 0.61, "Vzz_axis": "along a", "isotope": "45Sc", "quadrupole_coupling_size_MHz": 15.4, "highest_NQR_line_MHz": 3.17}, "Sc7": {"Vzz_1e21_V_per_m2": 0.65, "asymmetry": 0.27, "Vzz_axis": "at 77° to its shortest bond (to Ti)", "isotope": "45Sc", "quadrupole_coupling_size_MHz": 3.45, "highest_NQR_line_MHz": 0.735}, "Hf": {"Vzz_1e21_V_per_m2": 11.0, "asymmetry": 0.61, "isotope": "177Hf", "quadrupole_coupling_size_MHz": 899, "highest_NQR_line_MHz": 185}, "Ti": {"Vzz_1e21_V_per_m2": 1.88, "asymmetry": 0.81, "isotope": "49Ti", "quadrupole_coupling_size_MHz": 11.3, "highest_NQR_line_MHz": 2.24}}}, "structure": {"cell": {"a": 10.459, "b": 6.518, "c": 11.356}, "sites": [["Sc", "2a", 0, 0, 0], ["Sc", "2a", 0, 0, 0.5002], ["Sc", "4c", 0.2547, 0, 0.1648], ["Sc", "4c", 0.2579, 0, 0.6635], ["Sc", "4d", 0, 0.2495, 0.7501], ["Sc", "4e", 0.5, 0.2478, 0.251], ["Sc", "8f", 0.2599, 0.2486, 0.4185], ["Hf", "2b", 0.5, 0, 0.0018], ["Ti", "2b", 0.5, 0, 0.4994]], "relaxed_in": "r²SCAN", "starting_structure": "a calculated one from the Alexandria database"}, "ground_state": {"method": "r²SCAN", "program": "dft", "energy_above_hull_meV_per_atom": 31, "magnetic_order": "ferrimagnetic"}, "notes_on_the_results": {"notes": ["At Hf and Ti, a coarser mesh of k-points may change the gradient by up to a quarter, or by 0.04 × 10²¹ V/m² where it is small.", "Where the asymmetry is near 1, Vzz's sign and axis say little."]}, "run_times": {"this_property": ["r²SCAN single point with electric field gradients, 2 runs (16 atoms, spin-polarised): 1.7 min (256 k-points) and 5.3 min (480 k-points) on 16 vCPUs."]}}